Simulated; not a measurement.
{"material": "amorphous Ge₂₇Se₄₅Te₂₈", "family": "selector and phase-change alloys", "design": {"base": "Se", "second": "Te", "second_percent": 28, "third": "Ge", "third_percent": 27, "fourth": null, "fourth_percent": 0}, "nominal_atomic_percent": {"Ge": 27.0, "Se": 45.0, "Te": 28.0}, "method": "A learned potential (a NEP) cooled 6 melts of about 100 atoms (starting temperature 1200 K) at 0.7 K/ps, under 0.3 GPa, and another, PET-MAD, annealed them. r²SCAN+rVV10 then relaxed each glass's atoms and volume at 0 K. The melts were cooled under a load, which was chosen to bring six trial glasses near their measured densities. So fast a quench leaves more disorder than a real glass has, and the composition may really crystallise or unmix. VASP then calculated the cells in r²SCAN+rVV10 at one k-point, without spin. A learned potential proposes how the ions follow a strain or a field, and directions in which it slides are pinned. That can leave one cell's modulus a fifth too high. The moduli are Voigt's averages, an upper bound. Neighbours are counted within 0.4 Å of the sum of their covalent radii but not across four-membered rings, and their means are over the atoms. The mean bond length averages each kind of bond's median. The formation energy is from the elements' crystals and molecules, with no correction. The electrons' responses are plain r²SCAN's. The spectrum is of independent electrons on a finer mesh, with the empty bands raised by HSE06's shift. Tauc's line is fitted where α is 100,000 to 400,000 per cm. The index is at 1550 nm, from that spectrum alone. The index leaves out the defects' absorption, below the Tauc gap or under 0.25 eV in r²SCAN. A nearly gapless cell's index can be a fifth from the others'.", "check_against_measurements": {"summary": "Against measurements on chalcogenide films and glasses, this method's mean error, and its root-mean-square error in a change, were: density 3% low and 4% (32 cases, and 1 with no value); Young's modulus 14% low and 20% (32 cases); index 7% high and 11% (18 cases); dielectric constant κ 4% high and 24% (8 cases, and 2 with no value); Tauc gap 22% low and 29% (27 cases). Over amorphous materials of all sorts, they were 1% high and 2% for 50 bond lengths, and 1% high and 13% for 53 coordination numbers. Between like materials the Tauc gap did no better than predicting no change. There were too few cases to judge dielectric constant κ. No formation energy or thermal conductivity was compared.", "properties": {"density": {"bar": "met", "least_change_taken_as_resolved": "10%"}, "Young's modulus": {"bar": "missed, with an error in a change of 20%, against a bar of 13% and 44% for predicting no change", "least_change_taken_as_resolved": "22%"}, "refractive index": {"bar": "missed, with an error in a change of 11%, against a bar of 3.5% and 22% for predicting no change", "least_change_taken_as_resolved": "13%"}, "mean bond length": {"bar": "missed, with an error in a change of 2.7% among films, against a bar of 2% and 22% for predicting no change", "least_change_taken_as_resolved": "4%"}, "mean coordination number": {"bar": "missed, with an error in a change of 13% (15% among films), against a bar of 10% and 69% for predicting no change", "least_change_taken_as_resolved": "17%"}}, "failed": {"Tauc gap, between like materials": "an error in a change of 29%, against a bar of 9% and 24% for predicting no change"}}, "remarks": ["Tauc's line is fitted to the cells' mean r²SCAN spectrum of independent electrons, raised by that much, where α is 100,000 to 400,000 cm⁻¹."], "density_g_per_cm3": {"mean": 4.627, "standard_error": 0.028, "cells": 6}, "youngs_modulus_gpa": {"mean": 15.45, "standard_error": 0.375, "cells": 6}, "refractive_index": {"mean": 2.887, "standard_error": 0.03, "cells": 4}, "static_dielectric_constant": {"mean": 11.519, "standard_error": 0.462, "cells": 4}, "tauc_gap_ev": {"mean": 1.177, "standard_error": 0.037, "cells": 4}, "mean_coordination": {"mean": 2.543, "standard_error": 0.006, "cells": 6}, "mean_bond_length_angstrom": {"mean": 2.479, "standard_error": 0.002, "cells": 6}, "formation_energy_ev_per_atom": {"mean": -0.103, "standard_error": 0.003, "cells": 6}, "neighbours": {"Ge": {"Ge": {"number": 0.086, "median_distance_angstrom": 2.516}, "Se": {"number": 3.019, "median_distance_angstrom": 2.385}, "Te": {"number": 0.833, "median_distance_angstrom": 2.615}}, "Se": {"Ge": {"number": 1.811, "median_distance_angstrom": 2.385}, "Te": {"number": 0.178, "median_distance_angstrom": 2.569}}, "Te": {"Ge": {"number": 0.804, "median_distance_angstrom": 2.615}, "Se": {"number": 0.286, "median_distance_angstrom": 2.569}, "Te": {"number": 0.976, "median_distance_angstrom": 2.768}}}, "spectrum": {"note": "Near and below the gap it includes the defect states that so fast a quench leaves.", "photon_energy_ev": [0.2, 0.7, 1.2, 1.7, 2.2, 2.7, 3.2, 3.7, 4.2], "epsilon_2": [0.0, 0.0, 0.273, 2.224, 4.823, 6.96, 7.662, 7.271, 6.9]}, "notes_on_the_results": {"remarks": ["HSE06's highest filled and lowest empty levels at Γ, which may be a defect's, lie 1.30, 1.35, 1.35, 0.93 eV apart in the cells. It puts the six levels on each side of the gap 0.48 eV further apart, on average, than r²SCAN does.", "The cells' own indices are 2.972, 2.844, 2.853, 2.877, and those cells' mean density is 4.627 g/cm³."]}, "run_times": ["melt and quench on a learned NEP in LAMMPS, and an anneal on PET-MAD-S 1.6, 6 runs (100 atoms): 1,009 to 1,097 s each on 4 vCPUs (AMD EPYC).", "r²SCAN+rVV10 relaxation in VASP, 6 runs (100 atoms): 497 to 871 s each on 16 vCPUs (AMD EPYC, Intel Xeon).", "r²SCAN response to a field in VASP, 4 runs (100 atoms): 1,353 to 3,553 s each on 16 vCPUs (AMD EPYC, Intel Xeon).", "r²SCAN+rVV10 force constants in VASP, 4 runs (100 atoms): 562 to 861 s each on 16 vCPUs (AMD EPYC, Intel Xeon).", "r²SCAN+rVV10 elastic constants in VASP, 6 runs (100 atoms): 978 to 1,564 s each on 16 vCPUs (AMD EPYC, Intel Xeon).", "HSE06 levels in VASP, 4 runs (100 atoms): 172 to 226 s each on 16 vCPUs (AMD EPYC, Intel Xeon).", "r²SCAN optical spectrum in VASP, 4 runs (100 atoms): 461 to 946 s each on 16 vCPUs (AMD EPYC, Intel Xeon)."]}